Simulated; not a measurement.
{"formula": "LiCe2Br6", "space_group": "C2/m", "property": "one free layer's structure and bands, and the energy to peel it off the crystal", "method": {"name": "r²SCAN+rVV10, with HSE06 for the gap that is marked so", "program": "dft", "known_error": "Layers with moments or a Hubbard U are all but untested against measurement, and in our tests of r²SCAN+rVV10 on others its exfoliation energies lay within the wide scatter of measurements for three crystals and 35% under the one measurement for a fourth, the gaps of 11 monolayers were on average a fifth narrower than tunnelling spectra give on a substrate (which itself narrows them), and the ionisation energies of three dichalcogenides were within 0.15 eV of the usual values on a substrate, so that with the narrow gaps their affinities came out 0.4 to 0.6 eV too large, while wide-gap BN's ionisation energy was 1.5 eV too small. Those tests were all without HSE06."}, "notes": ["Energies are for each Å² that the layer has in the crystal.", "Here k is in the reciprocal vectors of the layer's cell.", "The f electrons may fill other orbitals in each run in HSE06, which isn't checked, so those gaps are less sure.", "The layer's values leave out spin–orbit coupling.", "The free layer keeps the order of spins that it has within the crystal, and no other was tried.", "With f moments and little or no gap, the free layer can settle with other f orbitals filled than the crystal has, which isn't checked directly, and which probably made an exfoliation energy about 75% too large in one test.", "The crystal's spins or orbitals distort it. The bulk structure given here averages that out, but the layer keeps it, and its strain and contacts are counted from the distorted crystal.", "The shortest contact between the crystal's layers is Br–Br.", "The layer was relaxed with about 14 Å of vacuum between its images, keeping its symmetry, and wasn't tested for distortions or unstable vibrations. Its cell is converged to about 0.3% by its stress, with any steps made between relaxations in fixed cells.", "The space group and the ground state are the bulk crystal's, as are the sizes of the errors in the later notes, though their warnings about the method hold for the layer too.", "The remaining notes are on the crystal's structure and ground state.", "r²SCAN leaves the 4f electron of trivalent Ce at the Fermi level, which can make an insulator a metal. A partly filled 4f shell has several states in r²SCAN, and a calculation can end in one that is up to 0.1 eV per atom above the lowest.", "Beside the open 4f shell of trivalent Ce, Eu or Yb, the gap in r²SCAN+rVV10 usually opens at the 4f levels, and was 4 to 8 times too narrow in our tests on five oxides.", "r²SCAN+rVV10 can choose the wrong magnetic order, or give one to a crystal that really has none."], "caution": "Some of these results are doubtful; see the notes after them.", "structure": {"free_layer": {"layer_group_in_its_standard_setting": "p-1", "cell": {"a": 7.919, "b": 11.011, "gamma": 100.31}, "columns": ["element", "x", "y", "height_Å", "moment_within_its_sphere_μB"], "atoms": [["Li", 0.2513, 0.0022, -0.006, 0.0], ["Li", 0.7487, 0.9979, 0.006, 0.0], ["Ce", 0.4159, 0.6932, -0.565, 1.33], ["Ce", 0.9305, 0.6944, -0.561, 1.33], ["Ce", 0.0695, 0.3056, 0.561, 1.33], ["Ce", 0.5841, 0.3068, 0.565, 1.33], ["Br", 0.2141, 0.8571, -2.099, -0.01], ["Br", 0.7126, 0.8531, -2.068, -0.01], ["Br", 0.125, 0.5041, -1.663, -0.01], ["Br", 0.6279, 0.5084, -1.63, -0.01], ["Br", 0.799, 0.1973, -1.436, -0.01], ["Br", 0.3017, 0.2027, -1.407, -0.01], ["Br", 0.6983, 0.7973, 1.407, -0.01], ["Br", 0.201, 0.8027, 1.436, -0.01], ["Br", 0.3721, 0.4916, 1.63, -0.01], ["Br", 0.875, 0.4959, 1.663, -0.01], ["Br", 0.2874, 0.1469, 2.068, -0.01], ["Br", 0.7859, 0.1429, 2.099, -0.01]], "relaxed_in": "r²SCAN+rVV10"}, "bulk_crystal": {"cell": {"a": 12.808, "b": 4.006, "c": 11.554, "beta": 110.7}, "sites": [["Li", "2a", 0, 0, 0], ["Ce", "4i", 0.3144, 0, 0.7024], ["Br", "4i", -0.0066, 0, 0.2367], ["Br", "4i", 0.207, 0, 0.1084], ["Br", "4i", 0.3532, 0, 0.4542]], "relaxed_in": "r²SCAN+rVV10", "starting_structure": "a calculated one from the Alexandria database"}}, "values": {"exfoliation_energy_meV_per_Å2": 12.7, "exfoliation_energy_meV_per_atom": 63, "layer_band_gap_eV": 0.17, "layer_gap_is_direct": null, "layer_least_direct_gap_within_one_spin_eV": 0.17, "layer_least_direct_gap_at": "k = (0.5, −0.5)", "layer_band_gap_hse06_eV": 0.6, "layer_ionisation_energy_eV": 4.0, "layer_electron_affinity_eV": 3.83, "layer_magnetic_order": "ferromagnetic", "layer_net_moment_μB_per_formula_unit": 3.0, "layer_thickness_between_outermost_nuclei_Å": 4.2, "layer_strain_when_freed_percent": {"least": -2.0, "greatest": -1.2}, "layer_spacing_in_the_crystal_Å": 6.26, "shortest_contact_between_layers_Å": 3.5}, "ground_state": {"method": "r²SCAN+rVV10", "program": "dft", "energy_above_hull_meV_per_atom": 65, "magnetic_order": "ferromagnetic", "kind_of_order_is_decided_in_this_method": false}, "notes_on_the_results": {"notes": ["The layer's gap comes out indirect, with its valence top at k = (0.5, 0) and its conduction bottom at k = (0.5, −0.5), but by under 0.1 eV, too little for the method to settle.", "In HSE06, by the DFT code, at the same positions and without spin–orbit coupling, the layer's gap is 0.60 eV. The crystal's gap in HSE06 is 0.55 eV.", "The remaining notes are on the crystal's structure and ground state.", "The magnetic order is undecided, since the lowest states are too close to rank with confidence.", "A distortion to a lower symmetry shifts atoms by up to 0.07 Å, which is averaged out in the structure that is given."]}, "run_times": {"this_property": ["r²SCAN+rVV10 single point, 11 runs (spin-polarised): from 26 s (18 atoms, 12 k-points, cell with vacuum) to 3.1 min (36 atoms, 54 k-points) on 16 vCPUs, summing to 23 min.", "r²SCAN+rVV10 relaxation in a fixed cell, 5 runs (36 atoms, 9 k-points, spin-polarised, cell with vacuum): from 2.0 min to 3.6 min (both of those: 4 steps) on 16 vCPUs (Intel Xeon), summing to 14 min.", "r²SCAN+rVV10 single point with band energies, 2 runs (18 atoms, 12 k-points, spin-polarised, cell with vacuum): 85 s (bands at 86 k-points) and 2.1 min (bands at 62 k-points) on 16 vCPUs (Intel Xeon).", "HSE06 single point with band energies, 5 runs (18 atoms, spin-polarised): from 15 min (18 k-points, bands at 3 k-points) to 1.7 h (4 k-points, bands at 20 k-points, cell with vacuum) on 32 vCPUs (Intel Xeon), summing to 4.1 h.", "PBEsol+U single point, 4 runs (18 atoms, spin-polarised): from 53 s (6 k-points) to 23 min (4 k-points, cell with vacuum) on 4 vCPUs (Intel Xeon), summing to 32 min.", "PBEsol+U search for the lowest filling of the orbitals, 2 runs (18 atoms, spin-polarised, light settings): 70 s (6 k-points) and 4.7 min (4 k-points, cell with vacuum) on 4 vCPUs (Intel Xeon).", "PBEsol+U single point, with its SCF unconverged (18 atoms, 6 k-points, spin-polarised): 17 min on 4 vCPUs (Intel Xeon).", "HSE06 single point with band energies, with its SCF unconverged, 2 runs (18 atoms, 18 k-points, bands at 3 k-points, spin-polarised): 3.6 to 4.4 min each on 32 vCPUs (Intel Xeon).", "Together these used 149 vCPU-hours."]}}